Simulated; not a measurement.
{"formula": "Sr3Ta6Si4O26", "space_group": "P-62m", "property": "point defect", "of": {"defect": "Ta on Si's site"}, "method": {"name": "DD-RSH-CAM supercell at one k-point, with the atoms held where r²SCAN left them after a search in PBEsol, and corrected for its size", "program": "VASP 6.6.1, with our DFT code for the band gap and the permittivities, and pydefect 0.10.1 for the correction"}, "notes": ["Charges from +1 to −1 were calculated, in a supercell of 117 atoms whose images lie 11.7 Å apart. There, at one mean-value k-point, away from Γ, VASP relaxed ten defect structures with PBEsol, and then, with r²SCAN, the best at each charge that the defect held. A relaxation stops, often at its first step in the second functional, once it is predicted to gain under 4 meV more in the first or 8 meV in the second, and that gain is counted. One that runs out of steps may have up to 50 meV left. The size correction (after Kumagai and Oba) uses a static permittivity of 30 to 71 by axis.", "Only the nearest neighbours are listed, so longer bonds may be left out.", "The remaining notes are on the crystal's structure and ground state.", "In a wide-gap oxide of Ti, V, Nb, Ta, Mo or W, the gap in r²SCAN is typically 0 to 15% below the measured edge of absorption, by our tests."], "caution": "Some of these results are doubtful; see the notes after them.", "values": {"host_band_gap_eV": 6.36, "stable_charges": [1, 0], "further_charges_may_be_stable": true, "transition_levels": [{"charges": "+1/0", "above_valence_band_eV": 6.03, "below_conduction_band_eV": 0.34}]}, "structure": {"cell": {"a": 8.932, "c": 7.633}, "sites": [["Sr", "3f", 0.3993, 0, 0], ["Ta", "6i", 0.7616, 0, 0.255], ["Si", "4h", "1/3", "2/3", 0.2891], ["O", "2d", "1/3", "2/3", 0.5], ["O", "3f", 0.7848, 0, 0], ["O", "3g", 0.713, 0, 0.5], ["O", "6i", 0.187, 0, 0.2713], ["O", "12l", 0.1774, 0.6868, 0.2061]], "relaxed_in": "r²SCAN", "starting_structure": "a measured one from the Crystallography Open Database"}, "ground_state": {"method": "r²SCAN", "program": "our DFT code", "energy_above_hull_meV_per_atom": 5, "magnetic_order": "none"}, "notes_on_the_results": {"notes": ["VASP then ran DD-RSH-CAM on two of the defect's structures and on the perfect cell, with the atoms held. Those are the states that were stable in r²SCAN or might become so, with any other spin that lay lowest in PBEsol but that neither of the two could hold, and the hybrid hasn't tested any other charge. The valence-band top is the perfect cell's highest level, moved by r²SCAN's step from its k-point to the true top, and the gap of 6.4 eV is DD-RSH-CAM's by our DFT code. These values leave out spin–orbit coupling, which narrows the ground state's gap by 0.04 eV. DD-RSH-CAM's share of exact exchange falls from 100% at short range to 26% at long range, which is the inverse of the crystal's electronic permittivity, and is half way between at 0.4 Å. Where a band edge is made of d levels whose shell isn't full, DD-RSH-CAM's gap can be far too wide: by 1 to 3 eV in the monoxides from MnO to NiO (Liu et al., 2020, J. Phys.: Condens. Matter 32, 015502). In our tests it is 0.7 eV too wide in TiO₂, whose shell is empty, and in LiCoO₂, whose cobalt has no moment, it is 6.5 eV where HSE06 gives 4.2.", "As the Fermi level rises through the gap, the defect's charge goes from +1 to 0. (+1/0) lies 6.03 eV above the valence-band top and 0.34 eV below the conduction-band bottom. No negative state was found to be stable in the gap (but no starting structure put a second electron into the first one's distortion).", "Counting from the valence-band top, the study from r²SCAN's energies, in HSE06's gap of 4.7 eV, has (+1/0) at 4.50 eV. That puts (+1/0) 0.21 eV below HSE06's conduction-band bottom. That study's energy at a charge of 0 isn't plain r²SCAN's, whose self-interaction tends to spread a carrier. The trapped electron's energy is taken from its orbital, as calculated in the same structure without that carrier.", "At a charge of +1, it has 4 O at 1.84 Å, where Si had 4 O at 1.62 Å. At a charge of 0, with one unpaired electron and 79% of the atoms' spin on one Ta, it has 4 O at 1.87 to 1.90 Å, where Si had 4 O at 1.62 Å, and one O atom has moved 0.8 Å off its site.", "At a charge of +1, DD-RSH-CAM leaves a force of 1.2 eV/Å, net of any in the perfect cell, on an atom, so that state might gain up to some tenths of an eV by relaxing.", "Where Ta has a partly filled d or f shell, its levels are less sure, since its structures and spins come from semilocal functionals, and a hybrid too can misplace such a shell. At a charge of −1 the extra electrons spread widely from each of the search's usual starting structures that settled in PBEsol, whose conduction band lies too low. So four distorted starting structures were relaxed again at a k-point where that band lies 0.17 eV higher. None gave a settled structure with those electrons localised in the gap. A DX centre isn't ruled out."], "on_the_method": {"known_error": "This sort of defect wasn't checked systematically, but donors' levels deeper than 0.1 eV were 0.4 eV from measured ones on average, and anion vacancies' 0.2 eV."}}, "run_times": {"this_property": ["Our DFT code, r²SCAN DFPT permittivity and Born charges with their ground state (39 atoms, 3×3×3 k-mesh, further k-points of its own for the field's response): 52 s on 16 vCPUs (AMD EPYC).", "Our DFT code, RPA@r²SCAN dielectric matrix at one q-point with its ground state (39 atoms, 1 k-point, 2,200 empty bands, 100 eV screening cutoff): 75 s on 16 vCPUs (AMD EPYC).", "Our DFT code, DD-RSH-CAM single point (39 atoms, 3×3×3 k-mesh): 2.9 min on 16 vCPUs (AMD EPYC).", "Our DFT code, HSE06 single point (39 atoms, 3×3×3 k-mesh): 2.5 min on 16 vCPUs (AMD EPYC).", "Our DFT code, r²SCAN single point with band energies (39 atoms, 4×4×4 k-mesh, bands at 4 k-points): 16 s on 16 vCPUs (AMD EPYC).", "Our DFT code, r²SCAN DFPT Γ-point phonons, permittivity and Born charges with their ground state (39 atoms, 3×3×3 k-mesh, further k-points of its own for the field's response): 2.7 min on 16 vCPUs (AMD EPYC).", "pydefect, finite-size charge corrections, 14 runs: 2 to 5 s each on 4 vCPUs (AMD EPYC), summing to 41 s.", "Its runs, timed or not, include those on the perfect crystal, and the semilocal search for the defect's structures."]}}